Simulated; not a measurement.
{"formula": "La5Pd2Au2", "space_group": "Cmce", "property": "plasma frequency and Fermi velocity", "method": {"name": "r²SCAN", "program": "The DFT code and BoltzTraP2 26.3.1", "known_error": "In our tests on 28 metals, its plasma frequencies missed the measured ones by 13% in the median and were mostly too high, most of all in the magnets Fe and FeSn, at 1.7 and 2.6 times the measured."}, "notes": ["BoltzTraP2 interpolated the bands from 3753 irreducible k-points. The sums over the Fermi surface are at 300 K, without spin–orbit coupling. The plasma frequency is Drude's, unscreened. All electrons are taken to have one mean free path λ, which isn't calculated. Correlations that make electrons heavier are left out."], "structure": {"cell": {"a": 16.347, "b": 7.707, "c": 7.999}, "sites": [["La", "4a", 0, 0, 0], ["La", "16g", 0.1364, 0.1695, 0.3297], ["Pd", "8f", 0, 0.128, 0.6284], ["Au", "8d", 0.2082, 0, 0]], "relaxed_in": "r²SCAN", "starting_structure": "a calculated one from the Alexandria database"}, "values": {"plasma_frequency_eV": 2.11, "rms_fermi_velocity_1e5_m_per_s": 2.19, "resistivity_times_mean_free_path_1e-16_ohm_m2": 27.0, "lowest_plasma_frequency_eV": 1.8, "highest_plasma_frequency_eV": 2.51, "resistivity_times_mean_free_path_along_best_axis_1e-16_ohm_m2": 20.4, "resistivity_times_mean_free_path_along_worst_axis_1e-16_ohm_m2": 34.5}, "ground_state": {"method": "r²SCAN", "program": "dft", "energy_above_hull_meV_per_atom": 55, "magnetic_order": "none"}, "notes_on_the_results": {"notes": ["The plasma frequency is 2.51 eV along c, 1.95 along a and 1.80 along b, with a root mean square of 2.11. On their own k-mesh, these sums have 0.99 states per eV and atom at the Fermi level.", "The resistivity times λ is 20.4 × 10⁻¹⁶ Ω m² along c, 30.1 along a and 34.5 along b, with a harmonic mean of 27.0."]}, "run_times": {"this_property": ["r²SCAN single point with band energies, 15 runs (18 atoms, 90 k-points): from 39 s (bands at 36 k-points) to 4.6 min (bands at 938 k-points) on 16 vCPUs (Intel Xeon), summing to 41 min.", "BoltzTraP2, band interpolation and Boltzmann transport, 5 runs (18 atoms, 12 bands): from 2 s (36 irreducible k-points) to 15 s (1,352 irreducible k-points) on 4 vCPUs (AMD EPYC), summing to 25 s.", "BoltzTraP2, band interpolation and Boltzmann transport (18 atoms, 12 bands, 3,753 irreducible k-points): 41 s on 32 vCPUs (AMD EPYC).", "Together these used 11 vCPU-hours."]}}